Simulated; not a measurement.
{"material": "amorphous SiO₂/largely crystalline HfO₂ with an oxide layer of 75% Zr and 25% Pb", "family": "dipole layers between amorphous silica and largely crystalline hafnia", "design": {"dopant": "Zr", "codopant": "Pb", "share": 25}, "added_cations_1e14_per_cm2": {"Pb": 1.81, "Zr": 5.44}, "method": "Learned potentials made this structure. NEP89 quenched the two films, and PET-MAD relaxed them, and then, with every mass set to 25 u, melted the middle of the stack at 5000 K, held it at 3200 K for 4.5 ps, cooled it to 1400 K in 9 ps and then to 100 K, and relaxed it. r²SCAN at 500 eV (PAW, Γ point, dipole correction) then relaxed it for up to 12 steps, towards 0.12 eV/Å. Atoms tagged 0 stayed where the potentials put them, and those tagged 2 moved as one body. The undoped stacks' and crystalline oxides' values were calculated beforehand in the DFT code, with the same PAW files. A threshold shift is the vacuum step of a blank, which is the same stack with a layer of HfO₂, less this stack's.", "check_against_measurements": "This method missed its check: for six elements, differences between mean shifts were 0.32 V off, where 0.25 was allowed and predicting no change gives 0.44. That supports a large change's direction, and not its size. The other quantities are unchecked. No measured shift was compared for Pb. No measured shift was compared for Zr.", "limits": "There is no silicon channel, gate metal or fixed charge, and the layer was put at the interface by hand. The potentials have no explicit long-range electrostatics. PET-MAD's energies favour large dipoles more than r²SCAN's do, so it probably exaggerates differences between layers. The slab's free faces can set its gap. The melt's height is fixed by an assumed volume for each oxide, which the added thickness mostly repeats.", "note": "This is one small glass. Its step scatters from glass to glass by 0.6 to 1.2 V, depending on the layer, so only the mean of many is a prediction. A state's shares are as the DFT code divides it among the atoms, and another division would give other shares.", "zero_of_the_shifts": "The blank only adds HfO₂ to HfO₂, which should shift nothing, yet its vacuum step lies 0.26 ± 0.05 V from that of the stack with no layer, for an unknown cause. So the zero of these shifts is unsure by about that much, and those from the blank were mostly more negative than the measured ones. This layer's mean shift is negative from the blank and positive from the stack with no layer, so the calculation doesn't show which way it moves a threshold.", "threshold_shift_of_all_cells_V": {"mean": -0.246, "standard_error": 0.059, "cells": 128, "mean_from_the_stack_with_no_layer": 0.019}, "r2SCAN": {"vacuum_step_hafnia_less_silica_eV": -1.386, "slab_gap_eV": 3.976, "highest_filled_state_shares": {"O": 0.72, "Si": 0.03, "Hf": 0.02, "Zr": 0.01, "Pb": 0.23}, "lowest_empty_state_shares": {"O": 0.42, "Si": 0.01, "Hf": 0.08, "Zr": 0.04, "Pb": 0.44}, "threshold_shift_V": -0.405, "largest_force_left_eV_per_angstrom": 0.108, "dopants": {"Pb": {"effective_coordination_number": 3.75, "oxygen_bond_angstrom": 2.383, "share_of_its_oxygens_on_Si": 0.43, "share_of_its_oxygens_on_Hf": 0.57}, "Zr": {"effective_coordination_number": 4.72, "oxygen_bond_angstrom": 2.032, "share_of_its_oxygens_on_Si": 0.5, "share_of_its_oxygens_on_Hf": 0.54}}, "Si_O_Si_bridges": 40, "oxygens_on_one_Si": 16, "O_O_bonds": 0}, "structure_from_the_learned_potentials": {"cell_angstrom": [10.5, 10.5, 29.0], "elements": "O O Si O Si O Si O O O O Si O Si O O Si O O O O O O Si O O O O Si O O O Si Si Si O O Si O O Si O Si O O Si Si O O Si O Si Si O Si Si O O O O O O O O O O O Si O O Si Si Hf O O Hf O Hf Hf O O O O O O Hf O Hf O O O O O Hf Hf O Hf Hf O O Hf Hf O O Hf Hf Hf O O Hf O Hf O O O O O O Hf Hf O O O Hf O Hf O O O O O O O O O O O O Hf O O O Hf Hf O O O O O O Zr Zr O O Pb O Zr Pb O Zr O O O Zr O Zr", "tags": "1110001100010010101011111100111101111010010011000101000010111001101101012222221122122222112122221221112112112121112222121212112111211111211211211111111111111111111111", "positions_angstrom": [[7.493, 2.668, 10.149], [5.89, 4.685, 10.08], [8.72, 6.437, 10.438], [10.055, 2.446, 8.81], [4.059, 4.326, 5.86], [10.076, 6.903, 7.651], [2.323, 6.841, 10.523], [7.168, 3.727, 12.551], [9.13, 8.247, 5.773], [6.52, 6.773, 7.614], [8.006, 0.011, 5.705], [4.849, 8.126, 11.243], [5.602, 4.932, 5.794], [1.937, 6.441, 5.552], [1.14, 7.461, 9.602], [5.473, 0.71, 6.442], [5.049, 3.782, 15.421], [7.048, 4.171, 7.846], [4.885, 6.951, 12.436], [9.766, 10.467, 7.558], [8.999, 0.238, 9.97], [5.709, 7.961, 9.88], [3.297, 8.119, 10.758], [3.805, 1.887, 9.1], [5.281, 2.441, 8.751], [9.204, 5.048, 9.775], [3.003, 5.303, 5.014], [2.064, 6.485, 7.177], [8.966, 10.466, 11.546], [6.556, 3.419, 15.78], [2.874, 3.141, 9.49], [4.086, 2.48, 15.502], [3.913, 1.186, 6.286], [8.362, 7.651, 12.485], [6.443, 3.485, 9.172], [5.133, 9.565, 11.88], [0.994, 4.545, 8.501], [9.46, 9.825, 6.068], [1.854, 6.214, 11.899], [7.665, 1.368, 7.899], [1.809, 9.397, 5.809], [8.204, 7.558, 9.381], [6.841, 5.403, 6.791], [6.835, 9.361, 7.818], [8.062, 9.186, 11.978], [10.402, 3.893, 9.533], [6.793, 7.977, 8.673], [0.389, 10.054, 5.284], [3.007, 0.001, 5.576], [7.22, 2.363, 11.735], [3.948, 2.685, 5.567], [2.619, 4.521, 8.662], [1.074, 7.456, 8.012], [0.328, 6.162, 5.247], [9.141, 1.09, 8.574], [9.542, 6.713, 6.125], [3.443, 0.743, 12.914], [3.537, 4.511, 7.34], [5.832, 1.568, 11.902], [6.064, 4.204, 18.728], [3.096, 5.738, 9.619], [3.166, 1.264, 7.732], [1.465, 8.93, 7.372], [0.548, 3.686, 10.967], [7.46, 6.475, 11.629], [2.218, 7.992, 5.047], [10.364, 10.433, 12.339], [1.086, 4.522, 15.41], [8.254, 5.712, 6.011], [3.887, 0.801, 10.288], [6.946, 0.243, 6.948], [4.55, 0.601, 11.783], [9.863, 8.94, 23.549], [2.86, 2.443, 21.98], [8.109, 4.847, 23.976], [8.112, 1.033, 22.461], [9.858, 2.445, 21.977], [4.611, 1.033, 22.464], [3.95, 6.458, 14.546], [8.155, 1.233, 20.338], [2.86, 7.69, 21.964], [1.112, 10.085, 23.981], [1.327, 9.086, 19.984], [8.115, 10.089, 23.982], [9.862, 5.163, 22.161], [6.362, 8.942, 23.553], [6.36, 10.417, 22.171], [1.113, 6.278, 22.444], [8.114, 3.813, 20.142], [8.066, 6.596, 20.316], [4.608, 10.088, 23.986], [1.185, 6.592, 20.322], [9.867, 7.691, 21.961], [2.862, 3.696, 23.562], [6.361, 3.699, 23.557], [8.109, 2.403, 23.933], [2.473, 1.45, 16.041], [9.86, 3.697, 23.559], [9.863, 10.417, 22.165], [10.05, 9.128, 18.231], [2.729, 2.579, 19.825], [7.977, 5.291, 18.668], [4.613, 2.401, 23.937], [0.857, 3.768, 19.647], [6.288, 7.996, 19.926], [1.112, 1.032, 22.459], [9.691, 2.614, 19.754], [6.746, 1.258, 18.209], [1.111, 7.642, 23.919], [9.878, 7.852, 19.811], [1.112, 4.841, 23.977], [1.323, 5.436, 18.621], [2.91, 6.875, 18.283], [4.653, 9.099, 19.728], [6.362, 5.164, 22.156], [8.114, 7.648, 23.915], [6.357, 2.444, 21.977], [2.863, 5.161, 22.163], [3.023, 8.0, 19.941], [8.112, 6.282, 22.442], [2.698, 7.942, 14.648], [4.613, 4.845, 23.978], [9.88, 6.281, 18.568], [2.861, 8.939, 23.552], [1.103, 1.301, 20.331], [8.2, 10.426, 18.248], [1.107, 2.398, 23.934], [4.646, 6.519, 20.306], [2.466, 1.598, 18.107], [1.247, 5.581, 16.636], [6.363, 7.694, 21.963], [6.361, 6.857, 18.245], [9.065, 3.668, 17.868], [7.663, 9.18, 16.795], [8.223, 7.539, 14.061], [1.214, 0.352, 14.75], [4.615, 7.648, 23.915], [1.333, 3.023, 16.054], [6.468, 2.432, 19.761], [2.861, 10.416, 22.168], [2.045, 9.965, 16.996], [4.575, 1.801, 20.242], [4.612, 6.28, 22.442], [1.031, 0.032, 18.626], [3.887, 4.028, 11.896], [4.354, 5.044, 16.321], [9.866, 1.169, 18.277], [7.948, 5.695, 16.587], [5.431, 7.401, 15.396], [3.182, 4.342, 18.969], [4.64, 5.58, 18.288], [2.001, 4.197, 12.295], [9.675, 7.171, 11.586], [9.027, 1.875, 15.186], [2.067, 9.478, 12.84], [1.147, 2.765, 13.373], [8.54, 3.661, 15.923], [0.909, 8.364, 15.909], [5.092, 4.715, 14.058], [10.334, 1.465, 13.797], [8.419, 1.374, 12.267], [7.987, 9.07, 19.74], [10.05, 4.561, 14.891], [7.298, 7.472, 15.903], [2.233, 5.018, 14.323], [5.634, 4.964, 12.024]]}, "structure_after_r2SCAN": {"cell_angstrom": [10.5, 10.5, 29.0], "elements": "O O Si O Si O Si O O O O Si O Si O O Si O O O O O O Si O O O O Si O O O Si Si Si O O Si O O Si O Si O O Si Si O O Si O Si Si O Si Si O O O O O O O O O O O Si O O Si Si Hf O O Hf O Hf Hf O O O O O O Hf O Hf O O O O O Hf Hf O Hf Hf O O Hf Hf O O Hf Hf Hf O O Hf O Hf O O O O O O Hf Hf O O O Hf O Hf O O O O O O O O O O O O Hf O O O Hf Hf O O O O O O Zr Zr O O Pb O Zr Pb O Zr O O O Zr O Zr", "tags": "1110001100010010101011111100111101111010010011000101000010111001101101012222221122122222112122221221112112112121112222121212112111211111211211211111111111111111111111", "positions_angstrom": [[7.503, 2.699, 10.137], [5.884, 4.711, 10.071], [8.74, 6.468, 10.444], [10.055, 2.446, 8.81], [4.059, 4.326, 5.86], [10.076, 6.903, 7.651], [2.322, 6.883, 10.514], [7.181, 3.792, 12.523], [9.13, 8.247, 5.773], [6.52, 6.773, 7.614], [8.006, 0.011, 5.705], [4.842, 8.204, 11.222], [5.602, 4.932, 5.794], [1.937, 6.441, 5.552], [1.129, 7.476, 9.599], [5.473, 0.71, 6.442], [5.25, 4.059, 15.451], [7.048, 4.171, 7.846], [4.903, 7.056, 12.429], [9.766, 10.467, 7.558], [9.048, 0.279, 9.996], [5.713, 7.996, 9.881], [3.302, 8.163, 10.714], [3.796, 1.904, 9.101], [5.28, 2.443, 8.763], [9.213, 5.07, 9.788], [3.003, 5.303, 5.014], [2.064, 6.485, 7.177], [8.997, 10.54, 11.581], [6.767, 3.77, 15.821], [2.878, 3.165, 9.486], [4.326, 2.728, 15.507], [3.913, 1.186, 6.286], [8.397, 7.727, 12.467], [6.434, 3.502, 9.173], [5.108, 9.638, 11.869], [0.984, 4.54, 8.46], [9.46, 9.825, 6.068], [1.867, 6.297, 11.911], [7.665, 1.368, 7.899], [1.809, 9.397, 5.809], [8.205, 7.566, 9.376], [6.841, 5.403, 6.791], [6.835, 9.361, 7.818], [8.078, 9.253, 11.954], [10.41, 3.905, 9.523], [6.793, 7.977, 8.673], [0.389, 10.054, 5.284], [3.007, 0.001, 5.576], [7.238, 2.42, 11.725], [3.948, 2.685, 5.567], [2.604, 4.534, 8.651], [1.074, 7.456, 8.012], [0.328, 6.162, 5.247], [9.141, 1.09, 8.574], [9.542, 6.713, 6.125], [3.495, 0.852, 12.979], [3.537, 4.511, 7.34], [5.857, 1.62, 11.89], [6.328, 4.704, 18.722], [3.07, 5.75, 9.624], [3.166, 1.264, 7.732], [1.465, 8.93, 7.372], [0.605, 3.756, 10.942], [7.488, 6.528, 11.645], [2.218, 7.992, 5.047], [10.371, 10.495, 12.419], [1.292, 4.768, 15.426], [8.254, 5.712, 6.011], [3.854, 0.858, 10.326], [6.946, 0.243, 6.948], [4.558, 0.688, 11.806], [10.136, 9.504, 23.519], [3.132, 3.006, 21.95], [8.381, 5.41, 23.946], [8.384, 1.596, 22.431], [10.13, 3.008, 21.947], [4.883, 1.596, 22.434], [4.096, 6.681, 14.516], [8.424, 1.77, 20.332], [3.132, 8.254, 21.934], [1.384, 10.648, 23.951], [1.592, 9.591, 19.974], [8.387, 10.652, 23.952], [10.134, 5.727, 22.131], [6.634, 9.505, 23.523], [6.632, 10.981, 22.142], [1.385, 6.842, 22.414], [8.392, 4.334, 20.131], [8.33, 7.134, 20.277], [4.88, 10.652, 23.956], [1.445, 7.109, 20.294], [10.139, 8.254, 21.931], [3.134, 4.26, 23.532], [6.633, 4.263, 23.527], [8.381, 2.966, 23.903], [2.704, 1.711, 16.006], [10.132, 4.261, 23.529], [10.135, 10.981, 22.135], [10.32, 9.607, 18.195], [3.009, 3.056, 19.78], [8.246, 5.772, 18.661], [4.885, 2.964, 23.907], [1.135, 4.246, 19.64], [6.538, 8.504, 19.88], [1.384, 1.595, 22.429], [9.952, 3.095, 19.726], [7.044, 1.751, 18.172], [1.384, 8.206, 23.89], [10.132, 8.349, 19.776], [1.384, 5.404, 23.947], [1.586, 5.897, 18.625], [3.152, 7.345, 18.23], [4.907, 9.597, 19.659], [6.634, 5.728, 22.126], [8.386, 8.212, 23.885], [6.629, 3.007, 21.947], [3.135, 5.725, 22.133], [3.285, 8.496, 19.888], [8.384, 6.845, 22.412], [2.842, 8.167, 14.599], [4.885, 5.409, 23.948], [10.15, 6.776, 18.535], [3.133, 9.503, 23.522], [1.37, 1.805, 20.3], [8.466, 10.883, 18.083], [1.379, 2.961, 23.904], [4.909, 7.042, 20.26], [2.727, 2.051, 18.069], [1.522, 5.81, 16.649], [6.636, 8.258, 21.933], [6.618, 7.348, 18.189], [9.338, 4.12, 17.878], [7.932, 9.584, 16.667], [8.298, 7.673, 14.05], [1.308, 0.501, 14.827], [4.887, 8.211, 23.885], [1.523, 3.243, 15.993], [6.744, 2.926, 19.726], [3.134, 10.979, 22.138], [2.368, 10.337, 17.059], [4.855, 2.292, 20.22], [4.884, 6.844, 22.412], [1.29, 0.524, 18.628], [3.932, 4.084, 11.95], [4.54, 5.304, 16.343], [10.125, 1.634, 18.251], [8.162, 6.07, 16.58], [5.553, 7.642, 15.424], [3.47, 4.841, 19.009], [4.896, 6.057, 18.231], [2.04, 4.294, 12.301], [9.7, 7.227, 11.569], [9.184, 2.156, 15.311], [2.113, 9.581, 12.805], [1.136, 2.872, 13.363], [8.754, 4.006, 15.962], [1.164, 8.742, 15.999], [5.246, 4.938, 14.063], [10.382, 1.557, 13.883], [8.437, 1.447, 12.285], [8.204, 9.599, 19.617], [10.257, 4.863, 14.915], [7.43, 7.816, 15.912], [2.417, 5.184, 14.301], [5.667, 5.045, 12.012]]}, "run_times": ["melt and quench of 2 cells with the learned potential PET-MAD, 64 runs (166 atoms): 2,293 to 5,320 s each on 4 vCPUs (AMD EPYC, Intel Xeon).", "r²SCAN relaxation, 128 runs (166 atoms): 128 to 1,080 s each on 16 vCPUs (AMD EPYC, Intel Xeon).", "HSE06 single point, 4 runs (166 atoms): 468 to 737 s each on 16 vCPUs (AMD EPYC, Intel Xeon)."]}